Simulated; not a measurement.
{"series": "Guests put into the same voids of amorphous WSi₂, in which only the guest changes", "guest": "Be", "host": "amorphous WSi₂", "what": "One extra Be atom, put in turn into each cell's roomiest void and the roomiest that lies 4.5 Å or more from that, and the lowest way that was found out of the place in which it comes to rest. That can be the site of a host atom, which it has pushed away. These are single hops, often uphill or with neighbours moving too, and not a path across the film.", "method": "Plane-wave PAW DFT in our DFT code, in neutral cells at the host's own lattice, with a Gaussian smearing of 0.1 eV and no vibrational terms. r²SCAN relaxed the atoms to about 0.025 eV/Å, and ran climbing-image elastic bands to 0.06, at the one k-point (¼, ¼, ¼) and without the program's default test that a top has only one unstable direction. Its energies are single points with a search for lower electronic states, on a shifted 2×2×2 mesh, with a smooth cutoff centred on 510 eV, and are extrapolated to no smearing. PBEsol and RPBE have the same structures, scaled to the host's volume in that functional, with no relaxation or search of their own, so a very low barrier can come out negative. They start from r²SCAN's state, or for a foreign guest from V to Ni afresh, with a moment on it.", "search": "The learned potential PET-MAD-S 1.6 let the guest fall, up to six times, to any lower state that it found within 2 Å or behind a barrier under 0.3 eV. It then pulled it in up to 16 directions until it rested in a well 2 Å or more away, and relaxed up to six of those paths. r²SCAN ran up to four of the lowest. From r²SCAN's start, another learned potential then made bands to up to 32 points around the guest, and r²SCAN ran up to three of the lowest. Where r²SCAN met a lower start, both searches proposed again from there, for up to six rounds in all. r²SCAN's lowest band from the last start that moves the guest 1.8 Å or more is given, with any that ends in a well preferred.", "definitions": "The solution energy is the cell's with the guest, less the host's and that of an atom of the guest's element. Where the host relaxed to a lower state once the guest was taken out, that state is the reference (host_settled_by_eV). The barrier is the path's top over its start, and the top over the element is the sum of those two. Any settling of the glass along the path counts in its top and end. Where the guest's resting place includes the chief moves of a still lower state, which the same cell reached once a guest was taken out in another run, that one is the reference (host_settled_in_another_run_by_eV). An element's reference is its crystal, relaxed in each functional: hexagonal close-packed Be. A rate is (kT/h) exp(−barrier/kT), with that prefactor assumed, for a guest that is already at the start. It ignores the hop back, and so is no rate of diffusion. Neighbours lie within 0.45 Å of the sum of the two covalent radii. Charges and volumes are Bader's, and are null where the program warned of unstable basins at or beside the guest, and for Be, whose charges proved erratic. Moments are Hirshfeld's, and in a host that is otherwise no magnet a small one on the cell alone may be an artefact. atoms_near lists those within 3.6 Å of the guest, by their x, y and z from it in Å. band is at the one k-point, and gives each image's distance of the guest from its start in Å, and its energy in eV. Of the other bands, an unfinished one was usually stopped as too high, so its top is no saddle, and one to no well ends under 0.05 eV below its top. band's_warnings are the program's own codes. estimated_change_at_a_relaxed_volume_eV comes from the pressures and the bulk modulus, and isn't included in any value.", "lab_check": "This missed its check. It rests on three loose measurements of Cu's activation energy, with a mark of 25% on average. The last probably includes the energy of solution, and our mean top over the element is 58% under it. We found no value that we could use for amorphous Ta–N, Ta–Si–N, Ti–Si–N, W–N or a carbide. In 32 scored cases in metallic glasses the same barrier was on average 53% off, and too low in all. So these single hops' barriers and rates shouldn't be taken for those of long-range diffusion. No solution energy was checked.", "known_errors": "Sites differ, so in nitrides and carbides a case's mean solution energy has a standard error of about 0.24 eV (34% of its typical size), and its mean barrier one of 0.23 eV (18%). In other hosts those are 0.16 eV (26%) and 0.18 eV (16%). A missed path leaves a barrier too high, and a missed site leaves a solution energy too high and usually its barrier too low. A settling of the glass that no run exposed counts as binding, and leaves a solution energy too low. The later rounds of the search lowered the first round's top by over 0.1 eV in 161 of 791 voids. In 5% of hops the motion across the top is chiefly the host's, so the barrier of the guest's own step may differ. In 15 cases, a search twice as hard from another seed moved 90 solution energies by a mean of 0.24 eV (31% of their mean size): 22 down and 14 up by over 0.1 eV, and at worst by 2.0. It moved 88 barriers by a mean of 0.29 eV (22% of their mean size): 22 down and 24 up by over 0.1 eV, and at worst by 2.5. It moved those 15 cases' mean barriers by a mean of 0.16 eV (12% of their mean size). Going from the one k-point to the mesh moved 1309 barriers of voids and vacancies by a mean of 0.05 eV (5% of their mean size), and a 3×3×3 mesh then moved 16 voids' barriers by a mean of 0.02 eV (1% of their mean size). VASP's r²SCAN, on the same structures, differed from 23 barriers by a mean of 0.005 eV (0.5% of their mean size). The test of a top's order left 13 voids' barriers unchanged, 12 of them in metallic glasses. Three more, in trial cells of nitrides, gave no comparison, as the repeat found a lower start. No larger cell was tried.", "the_host": {"cells": "3 periodic cells with no surface, chosen from four or five for a low energy and no strong Bragg peak, though so small a cell can be partly ordered or demixed. Learned potentials quenched them from the melt (NEP89, under 1 GPa, at about 2 and 10 K/ps). The learned PET-MAD-S 1.6 annealed each briefly and kept whichever of 580 or more local disturbances, swaps of unlike atoms among them, lowered it, and r²SCAN relaxed it to about zero stress. Such a glass can still settle further, and a deposited film can be more porous, less pure or crystalline.", "atoms_in_a_cell": {"Si": 72, "W": 36}, "in_r²SCAN_without_spin": {"density_g_cm3": 9.02, "one_cell's_rough_bulk_modulus_GPa": 180, "states_at_the_Fermi_level_per_eV_and_atom": 0.32, "mean_Bader_charges_e": {"Si": -0.1, "W": 0.2}}}, "over_the_voids": {"solution_energy_eV": {"count": 6, "mean": {"r²SCAN": 0.0, "PBEsol": -0.11, "RPBE": -0.04}, "r²SCAN's_range": [-0.5, 0.43], "r²SCAN's_standard_error": 0.14, "methods'_agreement_beyond_0.05_eV": {"on_each_member's_sign": {"agree": 5, "disagree": 0, "too_close_to_tell": 1}, "on_each_pair's_order": {"agree": 14, "disagree": 0, "too_close_to_tell": 1}}}, "barrier_eV": {"count": 6, "mean": {"r²SCAN": 0.73, "PBEsol": 0.69, "RPBE": 0.66}, "r²SCAN's_range": [0.47, 1.03], "r²SCAN's_standard_error": 0.11, "methods'_agreement_beyond_0.05_eV": {"on_each_member's_sign": {"agree": 6, "disagree": 0}, "on_each_pair's_order": {"agree": 11, "disagree": 2, "too_close_to_tell": 2}}}, "top_over_the_element_eV": {"count": 6, "mean": {"r²SCAN": 0.73, "PBEsol": 0.58, "RPBE": 0.62}, "r²SCAN's_range": [0.53, 0.99], "r²SCAN's_standard_error": 0.07, "methods'_agreement_beyond_0.05_eV": {"on_each_member's_sign": {"agree": 6, "disagree": 0}, "on_each_pair's_order": {"agree": 12, "disagree": 1, "too_close_to_tell": 2}}}}, "voids": [{"cell": 1, "solution_energy_eV": {"r²SCAN": 0.25, "PBEsol": 0.14, "RPBE": 0.21}, "barrier_eV": {"r²SCAN": 0.47, "PBEsol": 0.45, "RPBE": 0.41}, "top_over_the_element_eV": {"r²SCAN": 0.72, "PBEsol": 0.59, "RPBE": 0.62}, "end_over_start_eV": {"r²SCAN": 0.25, "PBEsol": 0.48, "RPBE": 0.29}, "log10_of_the_hop's_rate_per_s": {"100 °C": {"r²SCAN": 6.5, "PBEsol": 6.9, "RPBE": 7.4, "spread": 0.9}, "400 °C": {"r²SCAN": 9.6, "PBEsol": 9.8, "RPBE": 10.1, "spread": 0.5}}, "host_settled_by_eV": {"r²SCAN": 0.21}, "in_r²SCAN": {"start's_distance_from_the_void_Å": 1.0, "at_the_start": {"neighbours": {"Si": {"count": 4, "shortest_Å": 2.19, "mean_Å": 2.33}, "W": {"count": 3, "shortest_Å": 2.56, "mean_Å": 2.64}}, "charge_e": null, "moment_μB": 0.0, "atoms_near": "Si 0.82 0.11 -2.02; Si 0.33 2.19 0.23; Si 0.74 -1.44 1.78; Si -2.43 -0.04 -0.59; W 1.54 0.83 1.86; W 2.27 -1.24 -0.32; W -1.17 1.84 -1.70; Si 0.11 -2.80 -0.16; Si -0.90 1.39 2.64; Si -2.53 -1.50 1.41; Si 2.66 1.94 -0.44; Si -0.56 -1.56 -2.88; Si -2.06 2.54 0.64"}, "host_atoms_displaced_over_1_Å_at_the_start": {"Si": 1}, "rise_in_the_cell's_pressure_on_insertion_GPa": 0.51, "estimated_change_at_a_relaxed_volume_eV": {"solution_energy": -0.02, "barrier": -0.01}, "at_the_top": {"neighbours": {"Si": {"count": 5, "shortest_Å": 2.27, "mean_Å": 2.33}, "W": {"count": 3, "shortest_Å": 2.59, "mean_Å": 2.78}}, "charge_e": null, "moment_μB": 0.0, "atoms_near": "Si -0.74 -0.88 -1.95; Si 0.26 1.02 2.04; Si 1.50 1.69 -0.51; Si -0.92 2.15 -0.04; Si -1.33 -1.95 0.57; W -2.14 0.46 1.39; Si 1.80 -1.83 0.90; W -0.01 1.44 -2.43; W 2.65 0.39 1.18; Si 1.91 -0.36 -2.60"}, "moving_most_across_the_top": "Si, 2.3 Å from the guest", "at_the_end": {"neighbours": {"Si": {"count": 4, "shortest_Å": 2.22, "mean_Å": 2.34}, "W": {"count": 2, "shortest_Å": 2.35, "mean_Å": 2.47}}, "charge_e": null, "moment_μB": 0.0}, "jump_Å": 2.43, "neighbours_left_behind": 5, "other_atoms_that_moved_over_1_Å": ["Si 1.6"], "band": [[0.0, 0.0], [0.6, 0.35], [1.3, 0.38], [1.4, 0.45], [1.5, 0.35], [1.8, 0.26], [2.4, 0.24]], "other_bands'_tops_eV": ["0.47", "0.47", "0.47", "0.54 (to no well)", "0.87 (unfinished)", "0.92 (unfinished)"], "moved_with_spin": false, "rise_in_the_cell's_pressure_from_start_to_top_GPa": 0.24}}, {"cell": 1, "doubts": ["Some of these results are doubtful; see the notes after them."], "solution_energy_eV": {"r²SCAN": -0.14, "PBEsol": -0.29, "RPBE": -0.2}, "barrier_eV": {"r²SCAN": 0.88, "PBEsol": 0.89}, "top_over_the_element_eV": {"r²SCAN": 0.73, "PBEsol": 0.61, "RPBE": 0.62}, "end_over_start_eV": {"r²SCAN": 0.6, "PBEsol": 0.67, "RPBE": 0.6}, "log10_of_the_hop's_rate_per_s": {"100 °C": {"r²SCAN": 1.1, "PBEsol": 0.8, "RPBE": 1.8, "spread": 1.0}, "400 °C": {"r²SCAN": 6.6, "PBEsol": 6.5, "RPBE": 7.0, "spread": 0.5}}, "host_settled_by_eV": {"r²SCAN": 0.31}, "in_r²SCAN": {"start's_distance_from_the_void_Å": 1.9, "at_the_start": {"neighbours": {"Si": {"count": 5, "shortest_Å": 2.28, "mean_Å": 2.33}, "W": {"count": 3, "shortest_Å": 2.74, "mean_Å": 2.85}}, "charge_e": null, "moment_μB": 0.0, "atoms_near": "Si -0.71 -2.16 0.21; Si -1.56 1.53 0.73; Si -0.15 -0.87 -2.17; Si 1.80 -0.45 1.43; Si 0.04 1.63 -1.71; W 1.62 -2.08 -0.73; Si 2.60 0.16 -0.88; Si -1.56 -0.56 2.33; W 0.28 1.23 2.59; W -2.89 -0.51 0.16; Si 0.38 3.24 0.89"}, "host_atoms_displaced_over_1_Å_at_the_start": {"Si": 1}, "rise_in_the_cell's_pressure_on_insertion_GPa": 0.37, "estimated_change_at_a_relaxed_volume_eV": {"solution_energy": -0.02, "barrier": -0.04}, "at_the_top": {"neighbours": {"Si": {"count": 4, "shortest_Å": 2.15, "mean_Å": 2.28}, "W": {"count": 1, "shortest_Å": 2.33, "mean_Å": 2.33}}, "charge_e": null, "moment_μB": 0.0, "atoms_near": "Si 1.24 1.53 -0.87; Si 1.11 -1.22 -1.44; Si -0.58 1.23 1.79; W -1.93 -0.78 1.05; Si 0.35 -2.27 1.02; Si -1.55 -1.89 -1.30; Si -1.18 1.70 -2.15; Si -2.57 1.52 0.00; W -0.70 3.18 -0.13; Si -0.48 -0.85 3.19"}, "moving_most_across_the_top": "the guest", "at_the_end": {"neighbours": {"Si": {"count": 5, "shortest_Å": 2.21, "mean_Å": 2.33}, "W": {"count": 3, "shortest_Å": 2.32, "mean_Å": 2.65}}, "charge_e": null, "moment_μB": 0.0}, "jump_Å": 2.26, "neighbours_left_behind": 4, "other_atoms_that_moved_over_1_Å": [], "band": [[0.0, 0.0], [0.3, 0.2], [0.9, 0.64], [1.4, 0.83], [1.9, 0.68], [2.2, 0.58], [2.3, 0.51]], "other_bands'_tops_eV": ["0.83", "1.20 (unfinished)", "1.54 (unfinished)"], "proposed_paths_that_gave_no_band": 1, "moved_with_spin": false, "rise_in_the_cell's_pressure_from_start_to_top_GPa": 0.55}, "notes_on_the_results": {"doubts": ["The host settled by 0.3 eV around this guest, so its cell is no longer quite the one that other guests met."]}}, {"cell": 2, "solution_energy_eV": {"r²SCAN": 0.12, "PBEsol": -0.04, "RPBE": 0.1}, "barrier_eV": {"r²SCAN": 0.47, "PBEsol": 0.4, "RPBE": 0.4}, "top_over_the_element_eV": {"r²SCAN": 0.59, "PBEsol": 0.36, "RPBE": 0.5}, "end_over_start_eV": {"r²SCAN": 0.12, "PBEsol": 0.11, "RPBE": 0.08}, "log10_of_the_hop's_rate_per_s": {"100 °C": {"r²SCAN": 6.5, "PBEsol": 7.5, "RPBE": 7.5, "spread": 1.0}, "400 °C": {"r²SCAN": 9.6, "PBEsol": 10.1, "RPBE": 10.2, "spread": 0.6}}, "host_settled_by_eV": {"r²SCAN": 0.11}, "in_r²SCAN": {"start's_distance_from_the_void_Å": 1.4, "at_the_start": {"neighbours": {"Si": {"count": 3, "shortest_Å": 2.23, "mean_Å": 2.27}, "W": {"count": 4, "shortest_Å": 2.52, "mean_Å": 2.73}}, "charge_e": null, "moment_μB": 0.0, "atoms_near": "Si -0.32 1.61 1.50; Si -1.79 1.15 -0.82; Si -1.02 -1.88 0.85; W 0.05 0.04 -2.52; W 0.26 2.57 -0.67; Si -1.07 -1.92 -1.51; W 0.23 -0.48 2.69; Si 2.27 1.12 -1.36; W -2.56 -0.01 1.50; Si 2.25 0.89 1.87; Si 2.08 -1.32 -2.16; Si 1.17 -2.67 1.72; Si -3.26 -1.32 -0.56"}, "host_atoms_displaced_over_1_Å_at_the_start": {"Si": 1}, "rise_in_the_cell's_pressure_on_insertion_GPa": 0.29, "estimated_change_at_a_relaxed_volume_eV": {"solution_energy": -0.01, "barrier": 0.0}, "at_the_top": {"neighbours": {"Si": {"count": 2, "shortest_Å": 2.34, "mean_Å": 2.37}, "W": {"count": 2, "shortest_Å": 2.77, "mean_Å": 2.78}}, "charge_e": null, "moment_μB": 0.0, "atoms_near": "Si 0.80 1.32 1.76; Si 0.92 1.53 -1.62; Si 0.60 -1.05 -2.23; Si -1.90 1.66 1.04; W -1.16 -0.17 2.51; W 2.69 0.70 0.22; Si -2.37 -1.37 0.59; Si -0.25 -2.36 1.51; Si 2.30 -1.81 0.16; W -1.36 0.32 -2.70; W -1.12 2.85 -0.93; W 1.67 -1.24 2.55; Si 0.80 -3.10 -1.10; Si -2.49 -1.66 -1.74; Si -3.11 1.37 -1.05"}, "moving_most_across_the_top": "the guest", "at_the_end": {"neighbours": {"Si": {"count": 3, "shortest_Å": 2.3, "mean_Å": 2.33}, "W": {"count": 3, "shortest_Å": 2.5, "mean_Å": 2.57}}, "charge_e": null, "moment_μB": 0.0}, "jump_Å": 2.21, "neighbours_left_behind": 6, "other_atoms_that_moved_over_1_Å": [], "band": [[0.0, 0.0], [0.3, 0.05], [0.7, 0.22], [1.0, 0.32], [1.4, 0.41], [1.9, 0.21], [2.2, 0.04]], "other_bands'_tops_eV": ["0.41", "0.42", "0.70 (unfinished)", "1.30 (unfinished)", "1.36 (unfinished)"], "moved_with_spin": false, "rise_in_the_cell's_pressure_from_start_to_top_GPa": 0.02}}, {"cell": 2, "took_the_site_of_a_host_atom": "Si", "solution_energy_eV": {"r²SCAN": 0.43, "PBEsol": 0.39, "RPBE": 0.37}, "barrier_eV": {"r²SCAN": 0.56, "PBEsol": 0.33, "RPBE": 0.41}, "top_over_the_element_eV": {"r²SCAN": 0.99, "PBEsol": 0.72, "RPBE": 0.79}, "end_over_start_eV": {"r²SCAN": 0.32, "PBEsol": 0.16, "RPBE": 0.27}, "log10_of_the_hop's_rate_per_s": {"100 °C": {"r²SCAN": 5.3, "PBEsol": 8.4, "RPBE": 7.3, "spread": 3.1}, "400 °C": {"r²SCAN": 8.9, "PBEsol": 10.6, "RPBE": 10.0, "spread": 1.7}}, "host_settled_by_eV": {"r²SCAN": 0.11}, "in_r²SCAN": {"start's_distance_from_the_void_Å": 1.6, "at_the_start": {"neighbours": {"Si": {"count": 4, "shortest_Å": 2.22, "mean_Å": 2.3}, "W": {"count": 3, "shortest_Å": 2.48, "mean_Å": 2.65}}, "charge_e": null, "moment_μB": 0.0, "atoms_near": "Si -0.91 -1.09 1.70; Si 1.86 -0.79 1.03; Si 0.05 2.25 0.37; Si -2.25 -0.64 -0.73; W -0.80 1.34 -1.93; Si -0.11 -1.02 -2.33; W 2.16 -0.17 -1.55; W 0.38 0.94 2.60; Si 1.42 2.34 -1.70; Si -2.13 2.67 -0.38; Si 0.32 -3.15 1.52"}, "host_atoms_displaced_over_1_Å_at_the_start": {"Si": 2}, "rise_in_the_cell's_pressure_on_insertion_GPa": 0.59, "estimated_change_at_a_relaxed_volume_eV": {"solution_energy": -0.03, "barrier": 0.01}, "at_the_top": {"neighbours": {"Si": {"count": 3, "shortest_Å": 2.19, "mean_Å": 2.27}, "W": {"count": 2, "shortest_Å": 2.6, "mean_Å": 2.65}}, "charge_e": null, "moment_μB": 0.0, "atoms_near": "Si 0.38 -0.27 -2.14; Si -0.53 -0.18 2.23; Si 0.08 2.17 0.86; Si -2.48 0.28 -0.45; Si 2.07 0.12 1.49; W -0.61 2.04 -1.49; W 2.39 0.73 -1.06; W -1.68 -1.59 -2.03; Si 0.66 -2.31 1.99; Si -1.24 -2.98 -0.01; Si 2.51 -1.96 -0.55; Si 0.54 -2.88 -1.83"}, "moving_most_across_the_top": "Si, 2.3 Å from the guest", "at_the_end": {"neighbours": {"Si": {"count": 3, "shortest_Å": 2.2, "mean_Å": 2.27}, "W": {"count": 3, "shortest_Å": 2.68, "mean_Å": 2.79}}, "charge_e": null, "moment_μB": 0.0}, "jump_Å": 2.21, "neighbours_left_behind": 5, "other_atoms_that_moved_over_1_Å": ["Si 1.9"], "band": [[0.0, 0.0], [0.2, 0.12], [0.7, 0.4], [1.0, 0.53], [1.5, 0.28], [1.9, 0.16], [1.9, 0.31], [2.1, 0.39], [2.2, 0.32]], "band's_warnings": ["neb_end_point"], "other_bands'_tops_eV": ["0.53", "0.55", "0.62", "0.62", "0.64", "0.70"], "moved_with_spin": false, "rise_in_the_cell's_pressure_from_start_to_top_GPa": -0.12}}, {"cell": 3, "took_the_site_of_a_host_atom": "Si", "solution_energy_eV": {"r²SCAN": -0.5, "PBEsol": -0.52, "RPBE": -0.51}, "barrier_eV": {"r²SCAN": 1.03, "PBEsol": 0.97, "RPBE": 0.94}, "top_over_the_element_eV": {"r²SCAN": 0.53, "PBEsol": 0.45, "RPBE": 0.43}, "end_over_start_eV": {"r²SCAN": 0.95, "PBEsol": 0.97, "RPBE": 0.91}, "log10_of_the_hop's_rate_per_s": {"100 °C": {"r²SCAN": -1.0, "PBEsol": -0.2, "RPBE": 0.2, "spread": 1.2}, "400 °C": {"r²SCAN": 5.5, "PBEsol": 5.9, "RPBE": 6.1, "spread": 0.6}}, "host_settled_in_another_run_by_eV": {"r²SCAN": 0.14}, "in_r²SCAN": {"start's_distance_from_the_void_Å": 2.2, "at_the_start": {"neighbours": {"Si": {"count": 3, "shortest_Å": 2.33, "mean_Å": 2.36}, "W": {"count": 3, "shortest_Å": 2.47, "mean_Å": 2.57}}, "charge_e": null, "moment_μB": 0.0, "atoms_near": "Si 0.23 -2.27 -0.47; Si -0.10 -0.46 2.31; Si 1.61 1.59 -0.74; W -1.84 -1.50 0.70; W -1.74 0.20 -1.91; W 1.71 1.18 1.65; Si -0.85 2.48 -1.31; Si 2.30 -1.31 -1.40; Si 0.02 2.91 0.87; Si 0.48 0.84 -2.91; Si 2.14 -2.03 1.07"}, "host_atoms_displaced_over_1_Å_at_the_start": {"Si": 5, "W": 1}, "rise_in_the_cell's_pressure_on_insertion_GPa": 1.16, "estimated_change_at_a_relaxed_volume_eV": {"solution_energy": -0.04, "barrier": 0.01}, "at_the_top": {"neighbours": {"Si": {"count": 3, "shortest_Å": 2.15, "mean_Å": 2.21}, "W": {"count": 4, "shortest_Å": 2.55, "mean_Å": 2.75}}, "charge_e": null, "moment_μB": 0.0, "atoms_near": "Si -0.95 1.45 1.26; Si 2.05 -0.65 0.26; Si -0.73 -0.03 -2.19; W -2.51 0.14 -0.41; Si 0.38 -1.97 1.75; W 0.61 -2.51 -0.80; Si -1.64 -2.14 0.25; W 1.20 0.39 2.41; Si 1.62 0.43 -2.37; W 1.05 2.80 0.46; Si -2.36 -0.94 2.38"}, "moving_most_across_the_top": "the guest", "at_the_end": {"neighbours": {"Si": {"count": 5, "shortest_Å": 2.15, "mean_Å": 2.26}, "W": {"count": 3, "shortest_Å": 2.44, "mean_Å": 2.53}}, "charge_e": null, "moment_μB": 0.0}, "jump_Å": 2.64, "neighbours_left_behind": 3, "other_atoms_that_moved_over_1_Å": [], "band": [[0.0, 0.0], [0.2, 0.12], [0.2, 0.15], [0.1, 0.14], [0.1, 0.36], [0.8, 0.7], [1.5, 0.86], [2.2, 1.07], [2.5, 1.04], [2.6, 1.0], [2.6, 0.94]], "other_bands'_tops_eV": ["1.07", "1.12", "1.12", "1.15", "1.36 (unfinished)", "1.47 (unfinished)"], "moved_with_spin": false, "rise_in_the_cell's_pressure_from_start_to_top_GPa": -0.1}}, {"cell": 3, "solution_energy_eV": {"r²SCAN": -0.15, "PBEsol": -0.35, "RPBE": -0.24}, "barrier_eV": {"PBEsol": 1.11, "RPBE": 0.97}, "top_over_the_element_eV": {"PBEsol": 0.77, "RPBE": 0.73}, "end_over_start_eV": {"PBEsol": 1.06, "RPBE": 0.88}, "log10_of_the_hop's_rate_per_s": {"100 °C": {"r²SCAN": -0.3, "PBEsol": -2.1, "RPBE": -0.2, "spread": 1.9}, "400 °C": {"r²SCAN": 5.8, "PBEsol": 4.8, "RPBE": 5.9, "spread": 1.1}}, "in_r²SCAN": {"start's_distance_from_the_void_Å": 0.3, "at_the_start": {"neighbours": {"Si": {"count": 3, "shortest_Å": 2.31, "mean_Å": 2.32}, "W": {"count": 4, "shortest_Å": 2.53, "mean_Å": 2.64}}, "charge_e": null, "moment_μB": 0.0, "atoms_near": "Si -0.02 0.41 2.27; Si 0.90 0.02 -2.13; Si -2.08 -1.02 -0.24; W -0.93 1.74 -1.58; Si 1.73 -1.84 0.45; W -0.71 -1.91 1.58; Si 2.43 1.10 0.07; W -0.10 -2.32 -1.38; W 0.67 2.48 1.02; Si -1.63 -0.68 -2.69; Si -1.86 2.62 0.70; Si 1.35 2.82 -1.39; Si -2.57 -0.31 2.26; Si 2.39 0.91 2.46; Si -3.35 0.96 -0.69"}, "host_atoms_displaced_over_1_Å_at_the_start": {}, "rise_in_the_cell's_pressure_on_insertion_GPa": 0.42, "estimated_change_at_a_relaxed_volume_eV": {"solution_energy": -0.01, "barrier": -0.05}, "at_the_top": {"neighbours": {"Si": {"count": 3, "shortest_Å": 2.21, "mean_Å": 2.26}, "W": {"count": 2, "shortest_Å": 2.41, "mean_Å": 2.54}}, "charge_e": null, "moment_μB": 0.0, "atoms_near": "Si -0.35 0.81 -2.02; Si 0.17 -1.91 1.16; Si 1.27 1.93 0.14; W -1.35 -1.63 -1.17; Si 1.11 -1.68 -1.56; W 2.25 0.39 -1.39; Si -1.28 1.00 2.23; W -2.13 -1.36 1.87; Si 1.10 1.58 2.51; Si -3.20 -0.23 -0.08; Si 3.24 -0.94 0.51; W -0.59 3.17 1.13; W 0.29 -0.68 3.43; W -2.21 2.43 -1.46"}, "moving_most_across_the_top": "the guest", "at_the_end": {"neighbours": {"Si": {"count": 4, "shortest_Å": 2.17, "mean_Å": 2.24}, "W": {"count": 2, "shortest_Å": 2.35, "mean_Å": 2.37}}, "charge_e": null, "moment_μB": 0.0}, "jump_Å": 1.99, "neighbours_left_behind": 5, "other_atoms_that_moved_over_1_Å": ["Si 1.1"], "band": [[0.0, 0.0], [0.1, 0.09], [0.1, 0.24], [0.1, 0.06], [0.1, -0.03], [0.4, 0.18], [1.1, 0.89], [1.4, 1.03], [2.0, 0.95]], "band's_warnings": ["neb_end_point"], "other_bands'_tops_eV": ["1.07", "1.37", "1.21 (unfinished)", "1.23 (unfinished)", "1.30 (unfinished)"], "moved_with_spin": false, "rise_in_the_cell's_pressure_from_start_to_top_GPa": 0.94}}], "run_times": ["a search for paths on the learned potential PET-MAD-S 1.6 (109 atoms): 2,453 s on 16 vCPUs (AMD EPYC).", "r²SCAN relaxations and elastic bands in our DFT code, for a guest in a void, 21 runs (109 atoms): 39 to 100 s each on one H100.", "searches for saddles and their ends with a learned potential, and not DFT, 11 runs (109 atoms): 29 to 191 s each on one shared H100.", "a search for paths on the learned potential PET-MAD-S 1.6, 4 runs (109 atoms): 1,265 to 1,923 s each on 4 vCPUs (AMD EPYC).", "searches for lower electronic states, and single points in r²SCAN, PBEsol and RPBE, in our DFT code, 11 runs (108 to 109 atoms): 24 to 86 s each on one H100.", "r²SCAN relaxation of an element's crystal in our DFT code (2 atoms): 7 s on 8 vCPUs (AMD EPYC).", "PBEsol relaxation of an element's crystal in our DFT code (2 atoms): 6 s on 8 vCPUs (AMD EPYC).", "RPBE relaxation of an element's crystal in our DFT code (2 atoms): 6 s on 8 vCPUs (AMD EPYC).", "searches for lower electronic states, and single points in r²SCAN, PBEsol and RPBE, in our DFT code, 2 runs (108 atoms): 21 to 27 s each on one H200."]}